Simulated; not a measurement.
{"fragment": "(CH3)2NNH2", "formula": "C2H8N2", "covered_by": "Cl*, 6 in the cell, or 6.0 a nm²", "face": "Rh(111)", "about": "Part of a network of reactions for the thermal atomic layer deposition of Rh on itself. The slab was cut from the crystal at rev-vdW-DF2's lattice (a = 3.811 Å), and is 6.6 Å thick, with its lowest 50% of atoms held. In rev-vdW-DF2's tests of this slab with Cl, CO and an adatom, a finer k-mesh than the energies' moved an energy of adsorption by up to 0.01 eV (0.6%), a wider cell (where the site was the same) by 0.04 eV (2.1%), and more held layers by 0.06 eV (3.0%), where the percentages are of those energies' mean size. The clean slab has no moment in rev-vdW-DF2, but r²SCAN+rVV10 has a magnetic state that is 3 meV an atom lower, which isn't used.", "method": "Plane-wave PAW DFT in our DFT code. rev-vdW-DF2 made the structures and vibrations, from starts that learned potentials proposed, and r²SCAN+rVV10, optB88-vdW and RPBE are single points on those structures. optB88-vdW is close kin to rev-vdW-DF2, so their agreement shows little. RPBE has no dispersion, so it binds large fragments too weakly, to the slab and to each other. A star marks what is adsorbed. Energies are electronic, with no zero-point energy unless they say so. PET-MAD ran with D3 dispersion. The slab is Rh64, with its lowest 32 atoms held, in a cell of 1.01 nm² by 25 Å, with a dipole correction. Its k-mesh is 2×2 shifted for structures and 3×3 shifted for energies, which are extrapolated from a Gaussian smearing of 0.2 eV. Each energy had a search for lower electronic states. rev-vdW-DF2's also tested for a magnet, and the other methods have spin only where it found one. In a bond or a structure the slab's atoms are marked (s) and the layer's (l), and z is from the slab's highest atom under the layer alone. Atoms count as bonded within 1.22 times the sum of their covalent radii plus 0.1 Å, and hollows of different stacking aren't told apart. Wavenumbers are with the slab held still, so by the reduced mass the stretch of a bond to one of its atoms is too low, by up to about half where that atom is much the lighter. The layer is held still too, so the stretch of a heavy atom's bond to one of its light atoms can be several times too low. The layer's copies are spectators, and whatever the equation names is added to them. Every structure has that same count, which stay whole on the slab but are arranged anew, and its energy is taken against the layer alone, as its own search arranged it, which needn't be the lowest way. What is added can squeeze the spectators into the rest of a small cell, which can cost more than on a wide face at this coverage. Only a metal atom that is added, bare or in a complex, may bond to spectators, and not if one of its ligands is their like. Any other bond to one counts as another species, and so as another step. Whether such a layer would form, or last at a process's temperature, isn't tested here.", "the_layer_alone_in_rev-vdW-DF2": {"copies_by_their_bonds": {"Cl to 3 Rh": 4, "Cl to 2 Rh": 2}}, "known_errors": ["Against 9 binding energies of H, O and small molecules on Ru, Rh and Ir, derived from measurements, the mean absolute error was 0.33 eV (29% of the mean size) in rev-vdW-DF2, 0.49 (43%) in r²SCAN+rVV10, 0.33 (29%) in optB88-vdW and 0.29 (25%) in RPBE. In rev-vdW-DF2, all of them were too strong. RPBE's error is mostly that of NH₃ and two alkanes, which it binds too weakly or not at all. In rev-vdW-DF2, 7 differences between them of over 0.2 eV (0.61 on average) were 25% off, and 100% had the right sign. So rev-vdW-DF2 missed our pass mark (0.2 eV and 25%, with differences under 50% off and 85% right in sign). Trends between faces are barely tested. No measured case had a halogen, a precursor or a large ligand, or was on Mo or a compound.", "That check is of clean faces. Among spectators only two values were checked, water's binding among O on Ru and CO's barrier to burning among O on Rh (with 0.44 of a layer, against the measured 0.5), and the mean absolute error was 0.18 eV (20% of the mean size) in rev-vdW-DF2, 0.33 (37%) in r²SCAN+rVV10, 0.18 (21%) in optB88-vdW and 0.27 (30%) in RPBE. These are too few for a pass.", "A lower arrangement may exist. A fragment that is no step's reactant has seldom had such a start.", "Of 161 random states and tops on covered faces, a search twice as long from another seed found one lower by over 0.1 eV for 29 (18%), by 1.12 eV at most, and only a higher one for 25. It found one for 1 of the 2 that had none.", "In 14 random cases with no spin in the narrower cells, VASP's r²SCAN+rVV10 gave the saddles' heights over their two ends within 0.008 eV of this program's on average (1.0% of their mean size), and 0.04 eV at worst."], "search": "The learned potential PET-MAD relaxed 72 starts, and then 32 changes to the lowest. Another learned potential relaxed the lowest again. DFT relaxed 5 of the proposed structures.", "reaction": "(CH3)2NNH2(g) → (CH3)2NNH2*", "its_energy_eV": {"covered": {"rev-vdW-DF2": -1.52, "r²SCAN+rVV10": -1.79, "optB88-vdW": -1.69, "RPBE": -0.01, "range": "1.78 eV, 142% of their mean size (0.27 eV without RPBE)", "signs": "too near zero to tell"}, "clean": {"rev-vdW-DF2": -1.7, "r²SCAN+rVV10": -1.99, "optB88-vdW": -1.72, "RPBE": -0.36}}, "rise_from_the_clean_face_eV": {"rev-vdW-DF2": 0.18, "r²SCAN+rVV10": 0.2, "optB88-vdW": 0.03, "RPBE": 0.35, "range": "0.32 eV, 168% of their mean size (0.17 eV without RPBE)", "signs": "too near zero to tell"}, "in_rev-vdW-DF2": {"bonded": "N to 1 Rh (×2)", "bonded_on_the_clean_face": "N to 1 Rh (×2)", "bonds_to_the_slab_Å": {"N5–Rh(s)": [2.25], "N10–Rh(s)": [2.11]}, "own_bonds_Å": {"C1–N5": 1.48, "N5–C6": 1.48, "N5–N10": 1.47}, "bader_charge_e": 0.36, "bader_charges_e": {"C1": 0.28, "N5": -0.63, "C6": 0.28, "N10": -0.68}, "work_function_eV": {"the_layer_alone": 5.45, "with_it": 4.77}, "wavenumbers_cm-1": "124 135 158 203 205 267 309 370 437 452 551 625 768 909 970 1067 1077 1094 1157 1188 1287 1370 1389 1403 1417 1435 1436 1532 2893 2919 2955 3029 3069 3075 3090 3339", "to_the_nearest_spectators_Å": ["H12–Cl(l) 2.28", "H2–Cl(l) 2.54", "H8–Cl(l) 2.58"], "structure_Å": "C1 0.00 0.00 3.11; H2 0.81 0.59 2.68; H3 0.32 -1.05 3.18; H4 -0.26 0.38 4.12; N5 -1.19 0.05 2.22; C6 -2.29 -0.71 2.85; H7 -3.21 -0.62 2.25; H8 -2.01 -1.77 2.91; H9 -2.49 -0.31 3.86; N10 -1.66 1.43 2.05; H11 -0.96 2.09 2.42; H12 -2.58 1.57 2.53; Rh(s) -0.72 -0.45 0.08; Rh(s) -2.00 1.81 0.00; Cl(l) -4.83 1.84 2.35; Cl(l) 2.06 2.66 1.89; Cl(l) -0.60 -3.64 1.84"}, "run_times": ["a search for a fragment's layers with the learned potential PET-MAD (80 atoms): 1,320 s on 16 vCPUs (AMD EPYC).", "anneals by molecular dynamics, and relaxations with a learned potential, and not DFT (70 atoms): 82 s on one shared H100.", "relaxations with a learned potential, and not DFT, 2 runs (70 to 82 atoms): 1 to 2 s each on one shared H100.", "rev-vdW-DF2 relaxation of a slab in our DFT code, 9 runs (70 to 82 atoms): 43 to 409 s each on 16 vCPUs (AMD EPYC, Intel Xeon).", "rev-vdW-DF2 single point on a slab in our DFT code, with a search for lower electronic states, 4 runs (70 to 82 atoms): 23 to 354 s each on 16 vCPUs (AMD EPYC).", "a search for a fragment's poses with the learned potential PET-MAD (76 atoms): 372 s on 16 vCPUs (AMD EPYC).", "a search for a fragment's poses among spectators with the learned potential PET-MAD (82 atoms): 497 s on 16 vCPUs (Intel Xeon).", "r²SCAN+rVV10 single point on a slab in our DFT code, with a search for lower electronic states, 2 runs (70 to 82 atoms): 138 to 359 s each on 16 vCPUs (AMD EPYC, Intel Xeon).", "optB88-vdW single point on a slab in our DFT code, with a search for lower electronic states, 2 runs (70 to 82 atoms): 42 to 79 s each on 16 vCPUs (AMD EPYC).", "RPBE single point on a slab in our DFT code, with a search for lower electronic states, 2 runs (70 to 82 atoms): 34 to 63 s each on 16 vCPUs (AMD EPYC).", "rev-vdW-DF2 force constants of an adsorbate by finite differences in our DFT code, 2 runs (82 atoms): 484 to 1,635 s each on 16 vCPUs (AMD EPYC, Intel Xeon)."]}